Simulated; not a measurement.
{"formula": "Rb2CeI6", "space_group": "P2_1/c", "property": "electric field gradients and quadrupole couplings", "method": {"name": "r²SCAN+rVV10", "program": "dft", "known_error": "In our tests on 74 crystals, 83 quadrupole couplings of various elements lay typically 10% from the measured ones, and within 25% four times in five, though small ones can be far off."}, "notes": ["The gradients are for atoms at rest. Vzz is the tensor's principal value of largest size. A coupling is the size of eQVzz/h, for the isotope's tabulated quadrupole moment Q (Stone, IAEA, INDC(NDS)-0833, 2021). A site's number counts its element's sites in the structure's order.", "Spin–orbit coupling is left out, which can move the gradients at and beside Ce and I. In our tests it moved some heavy elements' by next to nothing, and Bi's in Bi₂Se₃ by over half.", "The remaining notes are on the crystal's structure and ground state.", "r²SCAN leaves the 4f electron of trivalent Ce at the Fermi level, which can make an insulator a metal. A partly filled 4f shell has several states in r²SCAN, and a calculation can end in one that is up to 0.1 eV per atom above the lowest.", "With spin–orbit coupling a gap in r²SCAN+rVV10 is usually too narrow, so it needn't be nearer the real one than the gap without."], "caution": "Some of these results are doubtful; see the notes after them.", "values": {"sites": {"Rb": {"Vzz_1e21_V_per_m2": 0.97, "asymmetry": 0.8, "isotope": "87Rb", "quadrupole_coupling_size_MHz": 3.13, "highest_NQR_line_MHz": 1.73}, "Ce": {"Vzz_1e21_V_per_m2": 1.68, "asymmetry": 0.96}, "I1": {"Vzz_1e21_V_per_m2": 10.1, "asymmetry": 0.23, "Vzz_axis": "towards a neighbouring Ce", "isotope": "127I", "quadrupole_coupling_size_MHz": 168, "highest_NQR_line_MHz": 49.8}, "I2": {"Vzz_1e21_V_per_m2": 10.7, "asymmetry": 0.49, "Vzz_axis": "towards a neighbouring Ce", "isotope": "127I", "quadrupole_coupling_size_MHz": 179, "highest_NQR_line_MHz": 51.4}, "I3": {"Vzz_1e21_V_per_m2": 10.2, "asymmetry": 0.39, "Vzz_axis": "towards a neighbouring Ce", "isotope": "127I", "quadrupole_coupling_size_MHz": 169, "highest_NQR_line_MHz": 49.5}}}, "structure": {"cell": {"a": 8.055, "b": 8.572, "c": 14.048, "beta": 124.22}, "sites": [["Rb", "4e", 0.2782, 0.0772, 0.7505], ["Ce", "2a", 0, 0, 0], ["I", "4e", 0.1788, 0.0052, 0.2545], ["I", "4e", 0.2284, 0.7018, 0.0346], ["I", "4e", 0.3457, 0.196, 0.0391]], "relaxed_in": "r²SCAN+rVV10", "starting_structure": "a calculated one from the Alexandria database"}, "ground_state": {"method": "r²SCAN+rVV10", "program": "dft", "energy_above_hull_meV_per_atom": 20, "magnetic_order": "none"}, "notes_on_the_results": {"notes": ["By Löwdin's projections, I1's p orbital along the axis of Vzz holds 1.69 electrons, and the two across it 1.84 each on average; I2's p orbital along the axis of Vzz holds 1.70 electrons, and the two across it 1.84 each on average; I3's p orbital along the axis of Vzz holds 1.69 electrons, and the two across it 1.84 each on average. These counts move charge from anions to cations, so they compare only between sites with like neighbours, and to about 0.03 electron. In our tests an imbalance of under 0.2 electron followed the gradient poorly.", "Where the asymmetry is near 1, Vzz's sign and axis say little.", "The remaining notes are on the crystal's structure and ground state.", "The ground state's band edges weren't searched for again with spin–orbit coupling, so its gap with that may be too wide.", "At its size, the gap in r²SCAN+rVV10 is typically 20 to 40% too narrow, by our tests, and can be under half the real one.", "Its Ce comes out tetravalent, with no moment, which is doubtful in a compound without N, O, F or Cl: in our tests Ce was trivalent in all 30 such compounds that had a gap and a measured structure, though most of their formulas ask for that. So the real crystal, if it exists, may have moments on Ce, and then a narrower gap or none, whatever the method's usual error."]}, "run_times": {"this_property": ["r²SCAN+rVV10 single point with electric field gradients (18 atoms, 60 k-points): 66 s on 16 vCPUs (Intel Xeon).", "r²SCAN+rVV10 single point (18 atoms, 60 k-points): 1.9 min on 16 vCPUs (Intel Xeon).", "Together these used 48 vCPU-minutes."]}}